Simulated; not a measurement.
{"formula": "Rb3TlCr2Br9", "space_group": "P-3m1", "property": "relaxed structure and formation energy", "method": {"name": "r²SCAN+U+rVV10 (U = 1 eV on Cr)", "program": "our DFT code", "known_error": "On oxides and halides with a U in our tests, it missed measured formation enthalpies by 0.03 eV per atom and volumes by 2% on average. Its competing phases and elements may have used any of our builds. Put on one zero, their energies agreed within 0.13 meV per atom in nine of ten, but about one magnetic run in fifty ended in another state."}, "notes": ["A learned potential took the relaxation's first steps, and DFT finished it. No distortion of lower symmetry was looked for, except any that an order of spins or orbitals brings, so the crystal may be unstable against one.", "The values with spin–orbit coupling rest on a further run, with no atom moved and the spins started along c. All the others leave it out. In our tests on six compounds, our DFT code and VASP differed by 0.01 eV per atom on average in the coupling's effect on the formation energy.", "The hull is built from a list of measured and predicted phases of these elements, in the same method. Most of those were relaxed by a learned potential and then loosely by DFT, which in a few left the potential's cell as it was.", "The energies of the metals with a U, and of O₂, F₂ and Cl₂, each have a shift that is fitted to measured formation enthalpies.", "A label such as Rb1 counts that element's sites, in the structure's order.", "The formation energy is relative to bcc Rb, hcp Tl, Cr's fitted energy and solid Br₂.", "Our list of phases has no other structure of this formula, so none was compared.", "r²SCAN+U+rVV10 can choose the wrong magnetic order, or give one to a crystal that really has none."], "caution": "Some of these results are doubtful; see the notes after them.", "values": {"formation_energy_eV_per_atom": -1.349, "energy_above_hull_meV_per_atom": 63, "band_gap_eV": 0.0, "states_at_fermi_level_per_eV_per_atom": 0.08, "unenhanced_sommerfeld_coefficient_mJ_per_K2_per_mol_of_atoms": 0.18, "density_g_per_cm3": 4.33, "volume_Å3_per_atom": 32.85, "magnetic_order": "antiferromagnetic", "kind_of_order_is_decided_in_this_method": false, "net_moment_μB_per_formula_unit": 0.0, "formation_energy_with_spin_orbit_eV_per_atom": -1.336, "band_gap_with_spin_orbit_eV": 0.0, "states_at_fermi_level_with_spin_orbit_per_eV_per_atom": 0.08, "dimensions_of_bonding": 3, "is_polar": false, "nearest_neighbours_Å": {"Cr–Br": 2.52, "Tl–Br": 3.08, "Rb–Br": 3.65}, "neighbours": {"Rb1": "12 Br (6 at 3.71 and 6 at 3.75 Å) [RbBr₁₂ cuboctahedron]", "Rb2": "9 Br (3 at 3.65 and 6 at 3.75 Å)", "Tl": "6 Br at 3.08 Å [TlBr₆ octahedron, angles 79 to 101°]", "Cr": "6 Br (3 at 2.52 and 3 at 2.66 Å) [CrBr₆ octahedron]", "Br1": "2 Cr at 2.66 Å (180° apart) and 4 Rb (2 at 3.65 and 2 at 3.75 Å)", "Br2": "1 Cr at 2.52 Å, 1 Tl at 3.08 Å (Cr–Br–Tl 171°) and 3 Rb (1 at 3.71 and 2 at 3.75 Å)"}, "lowest_mixture_of_other_formulas": [{"formula": "Rb3Cr2Br9", "space_group": "P6_3/mmc", "share_of_atoms": 0.467, "formation_energy_eV_per_atom": -1.465, "structure_is_by_analogy": true}, {"formula": "Rb2CrBr4", "space_group": "Cmce", "share_of_atoms": 0.233, "formation_energy_eV_per_atom": -1.573, "structure_is_by_analogy": true}, {"formula": "RbCrBr3", "space_group": "C2/c", "share_of_atoms": 0.167, "formation_energy_eV_per_atom": -1.401, "structure_is_by_analogy": true}, {"formula": "TlBr", "space_group": "Pm-3m", "share_of_atoms": 0.133, "formation_energy_eV_per_atom": -0.954, "structure_is_from": "the Materials Project"}], "energy_above_that_mixture_meV_per_atom": 63}, "structure": {"cell": {"a": 7.502, "c": 10.107}, "sites": [["Rb", "1a", 0, 0, 0], ["Rb", "2d", "1/3", "2/3", 0.2913], ["Tl", "1b", 0, 0, 0.5], ["Cr", "2d", "1/3", "2/3", 0.8478], ["Br", "3e", 0.5, 0, 0], ["Br", "6i", 0.1732, 0.8268, 0.708]], "relaxed_in": "r²SCAN+U+rVV10 (U = 1 eV on Cr)", "before_relaxation": {"source": "a calculated one from the Alexandria database", "space_group": "P-3m1", "cell": {"a": 7.592, "c": 10.459}, "sites": [["Rb", "1a", 0, 0, 0], ["Rb", "2d", "1/3", "2/3", 0.2757], ["Tl", "1b", 0, 0, 0.5], ["Cr", "2d", "1/3", "2/3", 0.8481], ["Br", "3e", 0.5, 0, 0], ["Br", "6i", 0.1737, 0.8263, 0.7147]]}}, "notes_on_the_results": {"notes": ["The states at the Fermi level are averaged over about 0.1 eV. Its bands overlap so little that this average may be what gives it most of them, so they and the Sommerfeld coefficient are only rough.", "Through its 6 Br, Tl shares corners with 6 Cr. Through its 6 Br, Cr shares corners with 3 Tl and 3 Cr (Cr–Br–Cr 180°). That count leaves out Rb.", "The magnetic order is undecided, since the lowest states are too close to rank with confidence.", "In its magnetic order, a distortion strains the crystal by up to 0.9% and shifts atoms by up to 0.03 Å, which is averaged out in the structure that is given. Before that averaging, Cr has 6 Br at 2.47 to 2.67 Å.", "Occupations of the d shells' natural orbitals, out of 1 for each spin, with U = 1 eV on Cr: Cr, majority 0.99 × 3, 0.71, 0.40 and minority 0.19, 0.16, 0.06 × 2, 0.05.", "The electrons with a U may settle in several states, and this is the lowest that a search found in this cell.", "It has no gap, as the valence and conduction bands overlap, by at least 0.05 eV.", "With spin–orbit coupling it has no gap, as the valence and conduction bands overlap by at least 0.05 eV. Without it there is none, as they overlap by at least 0.05 eV. The two overlaps come from different k-points, so a change in them needn't all be the coupling's.", "The crystal comes out as a metal with its U, which suits insulators: a U favours moments, and an order of charges or orbitals that would open a gap can be missed."]}, "run_times": {"relaxation_and_ground_state": ["The learned potential PET-OMat, first guess at the structure, which DFT may not use (15 atoms): 7 s on 4 vCPUs (AMD EPYC).", "Our DFT code, r²SCAN+U+rVV10 single point, 8 runs (15 atoms, 18 k-points, spin-polarised): 20 to 59 s each on 4 vCPUs (Intel Xeon), summing to 5.5 min.", "Our DFT code, r²SCAN+U+rVV10 single point, 18 runs (spin-polarised): from 14 s (30 atoms, 9 k-points, light settings) to 2.5 min (30 atoms, 144 k-points) on 16 vCPUs, summing to 13 min.", "Our DFT code, r²SCAN+U+rVV10 search for the lowest filling of the orbitals, 3 runs (spin-polarised, light settings): from 55 s to 4.2 min (both of those: 15 atoms, 9 k-points) on 4 vCPUs (Intel Xeon), summing to 7.0 min.", "Our DFT code, r²SCAN+U+rVV10 relaxation, 4 runs (spin-polarised): from 49 s (30 atoms, 45 k-points, 4 steps) to 79 s (30 atoms, 24 k-points, 5 steps) on 16 vCPUs (Intel Xeon), summing to 4.2 min.", "Our DFT code, r²SCAN+U+rVV10 single point (15 atoms, 72 k-points, spin-polarised, light settings): 48 s on 16 vCPUs (Intel Xeon).", "Our DFT code, r²SCAN+U+rVV10 single point with band energies, 3 runs (30 atoms, 144 k-points, spin-polarised): from 2.5 min (bands at 17 k-points) to 4.0 min (bands at 100 k-points) on 16 vCPUs (Intel Xeon), summing to 10 min.", "Our DFT code, r²SCAN+U+rVV10 single point with density of states (30 atoms, 30 k-points, 240-point k-mesh for the density of states, spin-polarised): 4.0 min on 16 vCPUs (Intel Xeon).", "Our DFT code, r²SCAN+U+rVV10+SOC single point with density of states (30 atoms, 30 k-points, 240-point k-mesh for the density of states): 47 min on 16 vCPUs (Intel Xeon).", "Our DFT code, r²SCAN+U+rVV10+SOC single point with band energies (30 atoms, 30 k-points, bands at 12 k-points): 88 s on 16 vCPUs (Intel Xeon).", "Together these used 22 vCPU-hours."]}}